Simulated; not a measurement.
{"formula": "CaZn2As2", "space_group": "P-3m1", "property": "point defect", "of": {"defect": "interstitial As"}, "method": {"name": "r²SCAN supercell at one k-point, searched from several starting structures in PBEsol, corrected for its size, and set against HSE06's band edges", "program": "VASP 6.6.1, with our DFT code for the band edges and the permittivity, and pydefect 0.10.1 for the correction", "known_error": "This sort of defect wasn't checked systematically, but donors' levels deeper than 0.1 eV were 0.4 eV from measured ones on average, and anion vacancies' 0.6 eV; formation energies were 0.5 eV off for Schottky and Frenkel pairs, nearly all in halides, and a like calculation of neutral oxygen vacancies was 0.8 eV off."}, "notes": ["Charges from +3 to −3 were calculated, in a supercell of 50 atoms whose images lie 10.0 Å apart. There, at one mean-value k-point, away from Γ, VASP relaxed 24 defect structures with PBEsol, and then, with r²SCAN, the best at each charge that the defect held. A relaxation stops, often at its first step in the second functional, once it is predicted to gain under 4 meV more in the first or 8 meV in the second, and that gain is counted. One that runs out of steps may have up to 50 meV left. The size correction (after Kumagai and Oba) uses a static permittivity of 18 to 21 by axis."], "caution": "Some of these results are doubtful; see the notes after them.", "structure": {"cell": {"a": 4.146, "c": 6.99}, "sites": [["Ca", "1a", 0, 0, 0], ["Zn", "2d", "1/3", "2/3", 0.3691], ["As", "2d", "1/3", "2/3", 0.7404]], "relaxed_in": "r²SCAN", "starting_structure": "a measured one from the Crystallography Open Database"}, "values": {"host_band_gap_eV": 1.28, "stable_charges": [1, 0, -1], "transition_levels": [{"charges": "+1/0", "above_valence_band_eV": 0.07, "below_conduction_band_eV": 1.21}, {"charges": "0/-1", "above_valence_band_eV": 0.26, "below_conduction_band_eV": 1.02}], "formation_energy_with_fermi_level_at_valence_band_top_eV": {"+3": 3.37, "+2": 3.19, "+1": 3.15, "0": 3.22, "-1": 3.48}, "formation_energy_with_fermi_level_in_mid_gap_eV": 2.84, "growth_for_these_energies": {"favours_the_defect": "most", "chemical_potentials_from_elements_at_0_K_eV": {"As": 0.0}, "in_equilibrium_with": ["elemental As"]}, "opposite_growth": {"chemical_potentials_from_elements_at_0_K_eV": {"As": -1.02}, "in_equilibrium_with": ["solid Ca₄Zn₅₁ from the Materials Project", "solid Ca₂ZnAs₂ (structure by analogy)"], "adds_to_formation_energy_eV": 1.02}, "unpaired_electrons": {"+1": null, "0": 1, "-1": 0}, "capture_of_a_carrier": {"charge_before": 0, "captures": "electron", "zero_phonon_line_eV": 1.02, "relaxation_energy_eV": 0.24, "mean_phonon_energy_meV": 25, "huang_rhys_factor": 9.7, "classical_barrier_to_nonradiative_capture_eV": 0.63, "emission_peak_if_radiative_eV": 0.78, "emission_width_at_300_K_eV": 0.27}}, "ground_state": {"method": "r²SCAN", "program": "our DFT code", "energy_above_hull_meV_per_atom": 0, "magnetic_order": "none"}, "notes_on_the_results": {"notes": ["Aligned by the mean electrostatic potential, HSE06's valence-band top lies 0.18 eV below r²SCAN's, and its conduction-band bottom 0.24 eV above r²SCAN's, whose gap is 0.87 eV with the supercell's settings. Unless it is said below, a deep level stays put while those edges move, so its depth changes by that edge's shift.", "At a charge of −1, it has 1 As at 2.30 Å and 3 Zn at 2.36 to 2.40 Å, and one As atom has moved 1.0 Å away from it. At a charge of 0, with one unpaired electron and 54% of the atoms' spin on three As, it has 1 As at 2.25 Å and 3 Zn at 2.39 to 2.46 Å, and one As atom has moved 0.8 Å away from it. At a charge of +1, it has 2 As at 2.37 to 2.64 Å and 3 Zn at 2.41 to 2.68 Å, and one Zn atom has moved 0.7 Å away from it.", "At a charge of +3 it or the atoms near it can rearrange, but the best such structure that was found misses being stable by 0.22 eV where it comes nearest: it has 6 Zn at 2.78 to 2.82 Å, 6 As at 2.82 to 2.91 Å and 2 Ca at 3.49 to 3.52 Å.", "At a charge of 0 the defect can capture an electron from the conduction-band bottom, which frees 1.02 eV. The atoms then move, by 2.9 amu^½ Å in mass-weighted distance, and give 0.24 eV to phonons, so the emission peaks at 0.78 eV. Of that relaxation, 0.06 eV is the correction for the cell's size, mostly for the ions' polarisation beyond it. The motion and its forces are only those within the cell. By the forces that set off that motion, the phonons' mean energy is 25 meV, and so the Huang–Rhys factor is 9.7. That makes the band 0.18 eV wide at half its height in the cold, and 0.27 eV at 300 K. The two states' parabolas cross 0.63 eV up, which is the classical barrier to capture without light. Any error in HSE06's gap passes into these energies. Stiff modes rule the phonons' mean energy, so the Huang–Rhys factor is a lower bound. In our tests in GaN, this method's emission peaks were 0.15 to 0.9 eV too low.", "The spin isn't settled, since with two unpaired electrons the charge of +1 lies only about 0.09 eV higher than with none.", "With the Fermi level at the valence-band top, the formation energy is 7.18 eV at a charge of −3. By these runs that charge is never stable, and in a larger cell the defect may not keep it.", "At a charge of +2, where it isn't stable, the last carriers may be the band's own, which only so small a cell holds near the defect. The level (+1/0) lies inside r²SCAN's own valence band, and would leave the gap if it moved with that edge to HSE06's. The level (+1/0) lies so near the valence-band top that the charge +1 may not be stable. The charge 0 is stable by only 0.09 eV, which is within this method's error, so it may not be stable at all. Each charge's spin was chosen at a k-point that splits degenerate levels, and in PBEsol unless another came close there, so a higher one may be the true one. Only its likeliest places were calculated, so a lower one may have been missed. Only the nearest neighbours are listed, so longer bonds may be left out.", "The remaining notes are on the crystal's structure and ground state.", "At its size, the gap in r²SCAN is typically 20 to 40% too narrow, by our tests, and can be under half the real one."]}, "run_times": {"this_property": ["Our DFT code, r²SCAN single point (5 atoms, 144 k-points): 6 s on 4 vCPUs (AMD EPYC).", "Our DFT code, HSE06 single point with band energies (5 atoms, 196 k-points, bands at 1 k-point): 22 s on 16 vCPUs (AMD EPYC).", "Our DFT code, r²SCAN single point with band energies (5 atoms, 240 k-points, bands at 4 k-points): 5 s on 4 vCPUs (AMD EPYC).", "Our DFT code, r²SCAN DFPT Γ-point phonons, permittivity and Born charges with their ground state (5 atoms, 243 k-points, 1,125-point k-mesh for the density and further k-points of its own for the field's response): 39 s on 16 vCPUs (AMD EPYC).", "pydefect, finite-size charge corrections, 30 runs: 2 to 3 s each on 4 vCPUs (AMD EPYC), summing to 70 s.", "Its runs, timed or not, include those on the perfect crystal, and any on an element, but not those behind its hull of competing phases."]}}